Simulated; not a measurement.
{"formula": "LaZn3As3", "space_group": "P6_3/mmc", "property": "elastic stiffness", "method": {"name": "r²SCAN, from the stresses under small strains with the atoms relaxed, at 0 K", "program": "dft", "known_error": "In our tests of r²SCAN on semiconductors and insulators without moments, the bulk modulus was typically 6% from the measured one (167 crystals), and the shear modulus 4%, mostly too high (57). The strained cells have tetrahedra with Blöchl's correction."}, "caution": "Some of these results are doubtful; see the notes after them.", "values": {"bulk_modulus_GPa": null, "shear_modulus_GPa": null, "young_modulus_GPa": null, "poisson_ratio": null, "elastically_stable": null, "elastic_constants_GPa": null, "density_g_per_cm3": 5.9}, "structure": {"cell": {"a": 4.186, "c": 20.756}, "sites": [["La", "2a", 0, 0, 0], ["Zn", "2c", "1/3", "2/3", 0.25], ["Zn", "4f", "1/3", "2/3", 0.6303], ["As", "2d", "1/3", "2/3", 0.75], ["As", "4f", "1/3", "2/3", 0.0891]], "relaxed_in": "r²SCAN", "starting_structure": "a guess, made by putting other elements into another crystal's structure, and relaxing or resizing it with learned potentials"}, "ground_state": {"method": "r²SCAN", "program": "dft", "energy_above_hull_meV_per_atom": 11, "magnetic_order": "none"}, "notes_on_the_results": {"notes": ["A strain of about 1% moves atoms by up to 0.42 Å, too far for the stresses to be taken as linear in it, so there are no reliable elastic constants. The crystal is very soft along that motion, or unstable. Atoms of the site As1, counting that element's sites in the structure's order, move furthest, one of them roughly along [1−10], under the strain ε₁ = +0.2%, ε₂ = +0.8%, ε₄ = +0.8%, ε₅ = −1.3%, ε₆ = +0.9% (x along a and y in the plane of a and b).", "A linear fit to the stresses all the same gives, in GPa, C₁₁ = 119, C₁₂ = 67.0, C₁₃ = 30.1, C₃₃ = 124, C₄₄ = 32.1 (atoms relaxed under strains of about 1%, x along a and y in the plane of a and b). Hill's mean of those gives a bulk modulus of 68.3 GPa and a shear modulus of 32.8 GPa. These numbers may be far off, and don't count as results.", "The remaining notes are on the crystal's structure and ground state.", "The crystal lies 11 meV per atom above another structure of this formula, one built by analogy with a form of PuZn₃As₃, in space group R-3.", "Another structure of this formula, a measured one (COD 4326722) in space group Pnma, lies 8 meV per atom below the crystal.", "In r²SCAN, a gap as narrow as this crystal's is often half the real one, or less."]}, "run_times": {"this_property": ["r²SCAN relaxation in a fixed cell for the elastic constants, 4 runs (14 atoms, 1,024 k-points): from 21 s (3 steps) to 2.3 min (9 steps) on 16 vCPUs (AMD EPYC), summing to 4.7 min."]}}